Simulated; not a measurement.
{"formula": "Na2In2GeSe6", "space_group": "Cc", "property": "relaxed structure and ground state", "method": {"name": "rev-vdW-DF2", "program": "VASP 6.6.1", "in_general": "The crystal is relaxed with density functional theory in VASP, a plane-wave PAW code, using rev-vdW-DF2, a nonlocal van der Waals functional, with spin. DFT starts from a learned potential's guess (PET-MAD or PET-OMat) where that lies near the starting structure, and from the starting structure too where the guess goes far. A few collinear magnetic orders are tried wherever a moment survives, and the relaxation keeps the starting symmetry unless such an order lowers it. All this is at 0 K, for perfectly ordered crystals, without zero-point energy, spin–orbit coupling or a Hubbard U. VASP gives the energies, forces and stresses, and our own optimiser moves the atoms and the cell, with the stress corrected for the finite cutoff."}, "caution": "Some of these results are doubtful; see the notes after them.", "structure": {"cell": {"a": 12.767, "b": 8.165, "c": 12.904, "beta": 108.97}, "sites": [["Na", "4a", 0, 0.076, 0], ["Na", "4a", 0.2171, 0.3003, 0.6741], ["In", "4a", 0.0362, 0.4214, 0.3142], ["In", "4a", 0.3493, 0.0632, 0.009], ["Ge", "4a", 0.2899, 0.2289, 0.2547], ["Se", "4a", 0.018, 0.2766, 0.4867], ["Se", "4a", 0.2068, -0.0003, 0.8113], ["Se", "4a", 0.211, 0.2614, 0.062], ["Se", "4a", 0.2513, 0.4629, 0.3486], ["Se", "4a", 0.4128, 0.2023, 0.6275], ["Se", "4a", 0.4862, 0.2365, 0.2984]], "relaxed_in": "rev-vdW-DF2", "starting_structure": "a measured one from the Crystallography Open Database", "before_relaxation": {"space_group": "Cc", "cell": {"a": 12.707, "b": 8.116, "c": 12.76, "beta": 108.7}, "sites": [["Na", "4a", 0, 0.0736, 0], ["Na", "4a", 0.2173, 0.317, 0.6601], ["In", "4a", 0.0325, 0.4233, 0.3082], ["In", "4a", 0.3487, 0.0663, 0.0032], ["Ge", "4a", 0.2877, 0.2244, 0.2525], ["Se", "4a", 0.0147, 0.2762, 0.4789], ["Se", "4a", 0.208, 0.006, 0.8069], ["Se", "4a", 0.2128, 0.2582, 0.0606], ["Se", "4a", 0.2452, 0.4588, 0.341], ["Se", "4a", 0.4122, 0.1953, 0.6214], ["Se", "4a", 0.4817, 0.2344, 0.2987]]}}, "values": {"volume_Å3_per_atom": 28.91, "density_g_per_cm3": 4.29, "formation_energy_eV_per_atom": -0.66, "band_gap_eV": 1.27, "least_direct_gap_eV": 1.29, "magnetic_order": "none"}, "measured": ["Measured at an unlisted temperature: a = 12.707 Å, b = 8.116 Å, c = 12.760 Å and β = 108.70° (Zhou et al., Dalton Transactions, 2016; COD 7038848). The relaxed volume is 2.1% larger. In the measured cell, the relaxed fractional coordinates put every atom within 0.19 Å of its measured place."], "notes_on_the_results": {"notes": ["Relaxed Na₂In₂GeSe₆: space group Cc, 22 atoms in the primitive cell, 28.91 Å³ per atom, 4.29 g/cm³", "Neighbours: Na1 has 5 Se at 2.90 to 3.16 Å [distorted NaSe₅ trigonal bipyramid]. Na2 has 4 Se (1 at 2.87, 2 at 2.89 and 1 at 3.05 Å) [NaSe₄, with angles of 96 to 124°]. In1 and In2 have 4 Se at 2.60 to 2.66 Å [InSe₄ tetrahedron, angles 94 to 119°]. Ge has 4 Se (1 at 2.37, 2 at 2.38 and 1 at 2.40 Å) [GeSe₄ tetrahedron, angles 103 to 119°]. Se1 and Se5 have 2 In at 2.60 to 2.62 Å and 2 Na at 2.87 to 2.90 Å. Se2, Se3 and Se6 have 1 Ge at 2.37 to 2.38 Å, 1 In at 2.64 to 2.66 Å (Ge–Se–In 96 to 102°) and 1 Na at 2.96 to 3.05 Å. Se4 has 1 Ge at 2.40 Å, 1 In at 2.66 Å and 2 Na at 2.89 and 3.16 Å. The shortest In–Ge distance is 3.74 Å, Na–Ge 3.77 Å and In–In 3.99 Å.", "DFT ends in this structure from a learned potential's guess. From the starting structure it ends in a similar one, which isn't clearly lower.", "Formation energy: −0.660 eV per atom, from bcc Na (space group Im-3m), tetragonal In (space group I4/mmm), Ge (space group Fd-3m) and trigonal Se (space group P3_121).", "Magnetism: no moments survive from a start with parallel spins.", "Band gap (rev-vdW-DF2): 1.27 eV, indirect, from a point near k = (0, 0.25, 0) to Γ. At their nearest, the two edges' k-points lie 0.19 Å⁻¹ apart. The least direct gap is 1.29 eV, at Γ. Here k is in the reciprocal axes of the conventional cell."]}, "run_times": {"this_calculation": ["The learned potential PET-MAD, first guess at the structure, which DFT may not use (22 atoms): 12 s on 4 vCPUs (AMD EPYC).", "VASP, rev-vdW-DF2 single point, 4 runs (22 atoms): from 74 s (9 k-points, spin-polarised, light settings) to 3.7 min (32 k-points) on 32 vCPUs, summing to 9.2 min.", "The learned potential PET-OMat, finite-difference Hessian to precondition DFT's relaxation, 3 runs (22 atoms): 11 to 13 s each on 4 vCPUs, summing to 35 s.", "VASP, rev-vdW-DF2 relaxation, 3 runs (22 atoms): from 3.4 min (9 k-points, 3 steps) to 12 min (15 k-points, 3 steps) on 32 vCPUs (AMD EPYC), summing to 25 min.", "VASP, rev-vdW-DF2 single point with band energies (22 atoms, 18 k-points, bands at 64 k-points): 7.6 min on 32 vCPUs (AMD EPYC).", "Together these used 22 vCPU-hours."]}}